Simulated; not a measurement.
{"formula": "AgAl4", "space_group": "I4/mmm", "property": "Bader charges", "method": {"name": "r²SCAN, with Bader's analysis of the density", "program": "our DFT code", "known_error": "In our tests on over 100 crystals, our DFT code's and VASP's mean charges of an element differed by 0.01 e in the median, and by about 0.3 e at most, in perchlorates, where our DFT code's match a calculation with all the electrons."}, "notes": ["Sites are numbered by element in the order of the structure's list, and are given only where an element's atoms differ by 0.05 e or more.", "A Bader charge is not an oxidation state: in a salt it's usually smaller, and in an alloy it also counts how the atoms share the space.", "Our own script averages the atoms' charges, and gives any maximum of the density on a bond between two like atoms of a non-metal or metalloid to those atoms.", "Electrons between the atoms, as in an electride, count as an atom's unless the density has a maximum there."], "caution": "The crystal's structure or ground state is in some doubt; see the notes after the results.", "structure": {"cell": {"a": 2.864, "c": 19.718}, "sites": [["Ag", "2a", 0, 0, 0], ["Al", "4e", 0, 0, 0.2003], ["Al", "4e", 0, 0, 0.3992]], "relaxed_in": "r²SCAN", "starting_structure": "a calculated one from the Alexandria database"}, "values": {"mean_charges_e": {"Ag": -0.77, "Al": 0.19}, "charges_of_unlike_sites_e": {"Al1": 0.09, "Al2": 0.29}, "mean_basin_volumes_Å3": {"Ag": 19.9, "Al": 15.2}}, "ground_state": {"method": "r²SCAN", "program": "our DFT code", "energy_above_hull_meV_per_atom": 26, "magnetic_order": "none"}, "notes_on_the_results": {"notes": ["The remaining notes are on the crystal's structure and ground state.", "Another structure of this formula, one from Alexandria in space group R-3m, lies 16 meV per atom below the crystal."]}, "run_times": {"this_property": ["Our DFT code, r²SCAN single point with Bader charges (5 atoms, 1,152 k-points): 12 s on 4 vCPUs (Intel Xeon)."]}}